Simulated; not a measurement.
{"formula": "BaBi2B4O10", "space_group": "P2_1/c", "property": "dielectric response", "method": {"name": "r²SCAN perturbation theory, at 0 K", "program": "dft", "known_error": "In our tests of r²SCAN on salts of Pb or Bi, without spin–orbit coupling, the static permittivity was typically 17% from the measured one and up to 68% (12 crystals), and no electronic permittivity under 10 was compared with a measurement."}, "notes": ["The indices and the reflectance, at normal incidence, hold well below the gap and above the vibrations, and the polarisability is by Clausius and Mossotti's relation. A single permittivity is a mean over directions, and the single index and the reflectance follow from the mean electronic permittivity. The principal indices are listed lowest first, and the birefringence is their spread.", "Tensors have x along a and y in the plane of a and b, and a Born tensor is that of the atom at its site's listed position, with a row for each direction of the field. An element's sites are numbered in the structure's order.", "The listed frequencies are harmonic, at Γ and transverse, with each degenerate set given once. Stability away from Γ wasn't calculated.", "The remaining notes are on the crystal's structure and ground state.", "With spin–orbit coupling a gap in r²SCAN is usually too narrow, so it needn't be nearer the real one than the gap without."], "caution": "The crystal's structure or ground state is in some doubt; see the notes after the results.", "structure": {"cell": {"a": 10.173, "b": 6.392, "c": 12.491, "beta": 102.99}, "sites": [["Ba", "4e", 0.1276, 0.0936, 0.3765], ["Bi", "4e", 0.273, 0.6493, 0.6283], ["Bi", "4e", 0.4834, 0.178, 0.6169], ["B", "4e", 0.0063, 0.1094, 0.1048], ["B", "4e", 0.1971, 0.1292, 0.659], ["B", "4e", 0.2166, 0.5842, 0.3276], ["B", "4e", 0.3879, 0.2049, 0.8297], ["O", "4e", 0.0556, 0.5818, 0.6374], ["O", "4e", 0.0889, 0.2353, 0.5766], ["O", "4e", 0.1264, 0.6641, 0.3996], ["O", "4e", 0.1323, 0.0083, 0.73], ["O", "4e", 0.2733, 0.5024, 0.0966], ["O", "4e", 0.2874, 0.7272, 0.7982], ["O", "4e", 0.2889, 0.2124, 0.2257], ["O", "4e", 0.313, 0.0653, 0.8885], ["O", "4e", 0.4385, 0.124, 0.4054], ["O", "4e", 0.4959, 0.0965, 0.7901]], "relaxed_in": "r²SCAN", "starting_structure": "a calculated one from the Materials Project"}, "values": {"static_permittivity": 14.0, "electronic_permittivity": 3.85, "ionic_permittivity": 10.1, "refractive_index": 1.96, "principal_refractive_indices": [1.926, 1.98, 1.983], "birefringence": 0.057, "reflectance_below_the_gap": 0.106, "electronic_polarisability_Å3_per_formula_unit": 23.0, "static_permittivity_tensor": [[14.5, 0, 2.2], [0, 14.8, 0], [2.2, 0, 12.6]], "electronic_permittivity_tensor": [[3.91, 0, 0.07], [0, 3.92, 0], [0.07, 0, 3.73]], "born_charges_e": [{"site": "Ba", "mean": 2.88, "tensor": [[3.14, -0.04, -0.04], [-0.07, 2.77, -0.06], [0, 0.05, 2.75]]}, {"site": "Bi1", "mean": 4.03, "tensor": [[3.99, 0.43, 0.61], [0.27, 4.38, -0.41], [0.64, -0.19, 3.71]]}, {"site": "Bi2", "mean": 4.02, "tensor": [[3.77, 0, 0.17], [0.36, 3.79, 0.65], [0, 0.75, 4.5]]}, {"site": "B1", "mean": 2.32, "tensor": [[3.28, -0.73, 0.3], [-0.06, 2.65, -0.59], [0.23, -0.52, 1.03]]}, {"site": "B2", "mean": 2.43, "tensor": [[2.64, -0.22, 0.13], [-0.5, 2.53, 0.31], [0.12, -0.09, 2.11]]}, {"site": "B3", "mean": 2.63, "tensor": [[2.9, 0.06, -0.47], [0.14, 2.87, -0.16], [-0.43, -0.21, 2.12]]}, {"site": "B4", "mean": 2.5, "tensor": [[2.61, -0.09, -0.2], [-0.04, 2.6, 0.58], [-0.24, 0.58, 2.28]]}, {"site": "O1", "mean": -2.0, "tensor": [[-2.77, -0.8, -0.21], [-0.4, -2.08, -0.26], [-0.36, -0.36, -1.15]]}, {"site": "O2", "mean": -1.92, "tensor": [[-2.18, 0.66, -0.2], [0.8, -2.05, -0.01], [-0.27, 0.04, -1.53]]}, {"site": "O3", "mean": -2.11, "tensor": [[-3.15, -0.24, 0.2], [-0.11, -1.53, -0.1], [0.16, -0.16, -1.64]]}, {"site": "O4", "mean": -1.88, "tensor": [[-1.99, -0.04, 0.04], [-0.09, -1.74, 0.45], [-0.02, 0.45, -1.92]]}, {"site": "O5", "mean": -2.22, "tensor": [[-2.06, 0.32, 0.15], [0.06, -3.12, 0.22], [0.02, -0.02, -1.47]]}, {"site": "O6", "mean": -2.1, "tensor": [[-2.22, 0.43, -0.22], [0.71, -1.97, -0.23], [0.02, -0.41, -2.13]]}, {"site": "O7", "mean": -2.15, "tensor": [[-2.03, -0.04, -0.23], [-0.17, -2.33, 0], [-0.28, -0.06, -2.09]]}, {"site": "O8", "mean": -2.06, "tensor": [[-2.05, -0.59, 0.14], [-0.63, -2.47, -0.05], [0.21, -0.08, -1.66]]}, {"site": "O9", "mean": -2.13, "tensor": [[-1.36, 0.51, -0.03], [0.5, -2.64, 0.6], [0.1, 0.04, -2.4]]}, {"site": "O10", "mean": -2.23, "tensor": [[-2.53, 0.18, -0.16], [0.31, -1.67, 0.09], [0.12, 0.16, -2.49]]}], "infrared_active_frequencies_cm-1": [56, 63, 74, 75, 89, 89, 95, 95, 101, 102, 103, 107, 113, 130, 136, 141, 150, 161, 165, 177, 180, 196, 198, 201, 212, 215, 244, 244, 263, 270, 281, 285, 288, 306, 309, 326, 346, 355, 357, 361, 386, 394, 395, 395, 422, 441, 461, 462, 477, 501, 512, 528, 536, 563, 587, 589, 597, 605, 609, 618, 620, 630, 644, 660, 669, 677, 681, 702, 711, 725, 749, 754, 758, 789, 789, 805, 820, 831, 839, 880, 883, 917, 924, 937, 940, 948, 960, 981, 1008, 1019, 1035, 1051, 1054, 1088, 1097, 1266, 1267, 1354, 1364], "permittivity_that_each_adds": [0.47, 0.13, 0.0, 0.02, 0.03, 0.14, 0.22, 0.02, 0.04, 0.11, 0.01, 0.2, 0.52, 0.09, 0.53, 1.85, 0.8, 0.28, 0.25, 0.86, 0.02, 0.42, 0.58, 0.2, 0.04, 0.12, 0.04, 0.04, 0.16, 0.01, 0.06, 0.03, 0.01, 0.04, 0.16, 0.01, 0.0, 0.0, 0.0, 0.02, 0.0, 0.0, 0.0, 0.0, 0.02, 0.04, 0.0, 0.03, 0.04, 0.0, 0.02, 0.01, 0.04, 0.0, 0.0, 0.01, 0.01, 0.01, 0.0, 0.0, 0.02, 0.01, 0.0, 0.01, 0.01, 0.01, 0.05, 0.01, 0.01, 0.04, 0.01, 0.08, 0.01, 0.04, 0.06, 0.09, 0.09, 0.0, 0.03, 0.01, 0.14, 0.07, 0.11, 0.09, 0.01, 0.03, 0.01, 0.08, 0.02, 0.01, 0.0, 0.06, 0.0, 0.03, 0.0, 0.02, 0.0, 0.04, 0.04], "other_optical_frequencies_cm-1": [40, 46, 60, 62, 72, 81, 87, 87, 88, 96, 97, 100, 111, 113, 118, 121, 133, 134, 136, 145, 160, 166, 171, 175, 189, 192, 195, 212, 229, 241, 245, 266, 275, 281, 283, 288, 303, 322, 333, 341, 354, 359, 361, 366, 381, 382, 400, 423, 443, 459, 474, 485, 504, 505, 526, 537, 573, 585, 587, 593, 609, 611, 620, 621, 631, 647, 659, 670, 680, 682, 713, 718, 735, 754, 759, 766, 790, 796, 812, 830, 836, 849, 884, 888, 913, 932, 943, 946, 963, 975, 981, 1024, 1029, 1031, 1065, 1083, 1083, 1103, 1251, 1252, 1328, 1339], "highest_polar_longitudinal_frequency_cm-1": 1392}, "ground_state": {"method": "r²SCAN", "program": "dft", "energy_above_hull_meV_per_atom": 0, "magnetic_order": "none"}, "notes_on_the_results": {"notes": ["Of the 10.1 that the ions add to the mean permittivity, 1.85 comes from the vibration at 141 cm⁻¹ (kinetic energy 59% O, 18% Bi, 13% B and 10% Ba) and 0.86 from that at 177 cm⁻¹ (68% O and 20% Bi). The lowest vibration that adds 0.1 or more is at 56 cm⁻¹ (91% Bi), and adds 0.47. The polar vibrations' mean frequency, weighted by what each adds and taken over inverse squares, is 134 cm⁻¹.", "The lowest optical vibration's kinetic energy is 66% Bi, 18% O and 12% Ba, and the highest one's 73% B and 27% O.", "The structure's symmetry forbids piezoelectricity.", "The remaining notes are on the crystal's structure and ground state.", "The ground state's band edges weren't searched for again with spin–orbit coupling, so its gap with that may be too wide.", "Without spin–orbit coupling, a wide gap in r²SCAN of an oxide of Bi is typically within about 10% of the measured edge of absorption."]}, "run_times": {"this_property": ["r²SCAN DFPT Γ-point phonons, permittivity and Born charges with their ground state (68 atoms, 18 k-points, further k-points of its own for the field's response): 7.0 min on 16 vCPUs (AMD EPYC)."]}}